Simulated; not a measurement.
{"formula": "In2MoO6", "space_group": "P4_2/mnm", "property": "phonon spectrum", "method": {"name": "harmonic phonons by finite displacements in r²SCAN", "program": "The DFT code for the forces and phonopy 4.13 for the interpolation, with our own scripts for the force constants and sums", "known_error": "In our tests of r²SCAN on insulators without moments, the highest optical frequency at Γ, without any longitudinal shift, was typically 1.3% from the measured one (91 crystals) and the entropy at 298 K 1.2% (62), with nine in ten within about 6 and 4%, but one soft polar mode was 30% too low."}, "notes": ["The force constants are from frozen waves at 6 distinct wavevectors, on a superlattice that is at least 9 Å across.", "The LO–TO splitting is from Born charges and ε∞ found by perturbation theory with r²SCAN.", "On a superlattice under 10 Å across the displacements may be off by 5% or more, since it has few of the long waves on which they rest.", "The sums over the modes are given whether or not the crystal survives to each temperature, and leave out anharmonicity and thermal expansion.", "An instability between the calculated wavevectors could be missed, as could a weak one to a uniform strain.", "The Debye temperature is that of a Debye spectrum with the same mean frequency, and can lie far from the usual one, which rests on the sound waves.", "The dispersion's lines are in the reciprocal axes of the conventional cell, and run from Γ up to the wave that doubles the primitive cell. A point with * is interpolated, which is least sure for the lowest branches, and can make a real mode imaginary. At ζ = 0 the longitudinal modes have their shift for that direction. On a superlattice under 10 Å across, a low mode with * can be off by half or more, as one was in our test of HfVGe.", "The remaining notes are on the crystal's structure and ground state.", "The gap in r²SCAN is typically 20 to 30% too narrow, by our tests."], "structure": {"cell": {"a": 4.815, "c": 9.549}, "sites": [["In", "4e", 0, 0, 0.3354], ["Mo", "2a", 0, 0, 0], ["O", "4f", 0.2827, 0.2827, 0], ["O", "8j", 0.3118, 0.3118, 0.3505]], "relaxed_in": "r²SCAN", "starting_structure": "a calculated one from the Alexandria database"}, "values": {"has_imaginary_modes": false, "highest_frequency_cm-1": 813, "optical_frequencies_at_gamma_cm-1": [63, 63, 92, 92, 111, 123, 148, 148, 155, 155, 166, 221, 229, 230, 230, 230, 233, 254, 265, 265, 268, 268, 292, 296, 306, 306, 353, 353, 386, 386, 387, 403, 422, 465, 468, 468, 482, 505, 505, 516, 521, 521, 561, 570, 576, 576, 592, 617, 730, 805, 811], "frequencies_at_zone_boundary_cm-1": {"Z": [45, 45, 51, 51, 88, 88, 129, 129, 133, 133, 145, 145, 156, 156, 173, 173, 229, 229, 264, 264, 267, 267, 280, 280, 286, 286, 291, 291, 358, 358, 382, 382, 396, 396, 449, 449, 466, 466, 492, 492, 506, 506, 521, 521, 560, 560, 576, 576, 581, 581, 733, 733, 808, 808], "M": [47, 47, 61, 61, 73, 73, 94, 94, 162, 162, 163, 163, 209, 209, 223, 223, 225, 225, 233, 233, 239, 239, 257, 257, 311, 311, 338, 338, 353, 353, 358, 358, 369, 369, 394, 394, 432, 432, 480, 480, 484, 484, 488, 488, 549, 549, 574, 574, 659, 659, 712, 712, 796, 796], "A": [56, 56, 60, 60, 69, 69, 151, 151, 161, 161, 165, 165, 181, 181, 195, 195, 223, 223, 229, 229, 233, 233, 274, 274, 326, 326, 326, 326, 338, 338, 383, 383, 394, 394, 402, 402, 412, 412, 476, 476, 484, 484, 485, 485, 549, 549, 575, 575, 657, 657, 714, 714, 796, 796], "R": [76, 76, 97, 97, 121, 121, 121, 121, 147, 147, 158, 158, 187, 187, 204, 204, 208, 208, 236, 236, 257, 257, 258, 258, 280, 280, 322, 322, 340, 340, 340, 340, 381, 381, 389, 389, 438, 438, 462, 462, 478, 478, 517, 517, 586, 586, 626, 626, 627, 627, 733, 733, 803, 803], "X": [82, 82, 99, 99, 121, 121, 125, 125, 137, 137, 152, 152, 181, 181, 196, 196, 230, 230, 235, 235, 251, 251, 273, 273, 286, 286, 319, 319, 329, 329, 365, 365, 386, 386, 397, 397, 440, 440, 456, 456, 463, 463, 516, 516, 586, 586, 610, 610, 648, 648, 730, 730, 803, 803]}, "dispersion_cm-1": {"(ζ, 0, 0)": {"ζ = 0": [0, 0, 0, 63, 63, 92, 92, 111, 123, 148, 155, 155, 165, 190, 221, 229, 230, 230, 233, 240, 254, 265, 265, 268, 292, 296, 305, 306, 353, 353, 358, 386, 386, 387, 403, 422, 465, 468, 468, 482, 505, 517, 517, 521, 561, 570, 576, 576, 592, 617, 730, 754, 805, 811], "ζ = 1/4*": [52, 79, 81, 82, 96, 96, 108, 113, 136, 141, 145, 166, 170, 179, 202, 217, 224, 228, 245, 248, 248, 260, 268, 278, 283, 298, 306, 314, 342, 348, 362, 369, 376, 397, 401, 411, 448, 450, 464, 468, 471, 477, 499, 541, 576, 577, 595, 597, 620, 659, 702, 754, 804, 807], "ζ = 1/2": [82, 82, 99, 99, 121, 121, 125, 125, 137, 137, 152, 152, 181, 181, 196, 196, 230, 230, 235, 235, 251, 251, 273, 273, 286, 286, 319, 319, 329, 329, 365, 365, 386, 386, 397, 397, 440, 440, 456, 456, 463, 463, 516, 516, 586, 586, 610, 610, 648, 648, 730, 730, 803, 803]}, "(ζ, ζ, 0)": {"ζ = 0": [0, 0, 0, 63, 63, 92, 92, 111, 123, 148, 155, 155, 165, 190, 221, 229, 230, 230, 233, 240, 254, 265, 265, 268, 292, 296, 305, 306, 353, 353, 358, 386, 386, 387, 403, 422, 465, 468, 468, 482, 505, 517, 517, 521, 561, 570, 576, 576, 592, 617, 730, 754, 805, 811], "ζ = 1/4*": [51, 67, 68, 79, 101, 108, 115, 122, 131, 160, 164, 165, 165, 183, 193, 223, 226, 234, 240, 242, 254, 255, 269, 273, 289, 294, 316, 320, 348, 350, 353, 354, 384, 385, 405, 417, 419, 432, 454, 479, 482, 501, 511, 534, 543, 553, 574, 604, 635, 686, 687, 750, 794, 811], "ζ = 1/2": [47, 47, 61, 61, 73, 73, 94, 94, 162, 162, 163, 163, 209, 209, 223, 223, 225, 225, 233, 233, 239, 239, 257, 257, 311, 311, 338, 338, 353, 353, 358, 358, 369, 369, 394, 394, 432, 432, 480, 480, 484, 484, 488, 488, 549, 549, 574, 574, 659, 659, 712, 712, 796, 796]}, "(0, 0, ζ)": {"ζ = 0": [0, 0, 0, 63, 63, 92, 92, 111, 123, 148, 148, 155, 155, 165, 221, 229, 230, 230, 230, 233, 265, 265, 268, 268, 280, 296, 306, 306, 353, 353, 386, 386, 387, 403, 422, 464, 468, 468, 482, 505, 505, 517, 521, 521, 551, 561, 570, 576, 576, 592, 730, 736, 805, 811], "ζ = 1/4*": [27, 27, 59, 59, 67, 90, 90, 117, 137, 146, 146, 153, 155, 155, 187, 205, 230, 230, 243, 263, 264, 264, 275, 275, 283, 288, 301, 301, 355, 355, 384, 384, 390, 401, 431, 461, 466, 466, 484, 505, 505, 506, 521, 521, 556, 561, 573, 576, 576, 589, 731, 735, 806, 810], "ζ = 1/2": [45, 45, 51, 51, 88, 88, 129, 129, 133, 133, 145, 145, 156, 156, 173, 173, 229, 229, 264, 264, 267, 267, 280, 280, 286, 286, 291, 291, 358, 358, 382, 382, 396, 396, 449, 449, 466, 466, 492, 492, 506, 506, 521, 521, 560, 560, 576, 576, 581, 581, 733, 733, 808, 808]}}, "density_of_states": {"bin_width_cm-1": 50, "percent_of_modes": [0, 9, 9, 10, 10, 10, 8, 9, 6, 8, 4, 5, 3, 2, 3, 1, 2]}, "mean_frequency_cm-1": 347, "mean_frequency_by_element_cm-1": {"In": 166, "Mo": 250, "O": 424}, "debye_temperature_of_the_mean_frequency_K": 666, "widest_gap_cm-1": 35, "branch_groups": [{"branches": 52, "range_cm-1": [0, 756], "kinetic_energy_percent": {"O": 65, "In": 23, "Mo": 12}}, {"branches": 2, "range_cm-1": [791, 813], "kinetic_energy_percent": {"O": 99}}], "zero_point_energy_meV_per_atom": 64.6, "vibrational_free_energy_meV_per_atom": {"50 K": 64, "100 K": 63, "200 K": 53, "298 K": 36, "600 K": -52, "1000 K": -226}, "vibrational_entropy_J_per_K_mol_atoms": {"50 K": 1.4, "100 K": 5.1, "200 K": 13.2, "298 K": 20.2, "600 K": 35.2, "1000 K": 47.4}, "isochoric_heat_capacity_J_per_K_mol_atoms": {"50 K": 3.0, "100 K": 8.1, "200 K": 15.5, "298 K": 19.3, "600 K": 23.2, "1000 K": 24.3}, "isochoric_specific_heat_at_298_K_J_per_g_K": 0.412, "mean_on_site_force_constant_N_per_m": {"In": 252, "Mo": 472, "O": 201}, "rms_displacement_along_one_axis_at_298_K_Å": {"In": 0.072, "Mo": 0.064, "O": 0.082}, "rms_displacement_along_one_axis_at_0_K_Å": {"In": 0.034, "Mo": 0.032, "O": 0.057}, "rms_displacement_by_axis_at_298_K_Å": {"In": {"c": 0.06, "perpendicular to c": 0.078}, "Mo": {"c": 0.057, "perpendicular to c": 0.067}, "O": {"c": 0.076, "perpendicular to c": 0.086}}}, "ground_state": {"method": "r²SCAN", "program": "dft", "energy_above_hull_meV_per_atom": 79, "magnetic_order": "none"}, "notes_on_the_results": {"notes": ["The optical frequencies at Γ are without the shift of the longitudinal modes, which takes none above the highest.", "The zone's boundary is listed only where a wave doubles the cell. The softest mode there has 52% of its kinetic energy on In, 34% on Mo and 14% on O, and moves the atoms mostly perpendicular to c. Mo moves furthest."]}, "run_times": {"this_property": ["r²SCAN single point (18 atoms, 128 k-points): 15 s on 4 vCPUs (AMD EPYC).", "r²SCAN single point, 41 runs: from 10 s (18 atoms, 128 k-points) to 49 s (36 atoms, 64 k-points) on 16 vCPUs, summing to 20 min.", "r²SCAN DFPT permittivity and Born charges with their ground state (18 atoms, 100 k-points, further k-points of its own for the field's response): 36 s on 16 vCPUs (AMD EPYC).", "phonopy, phonon spectrum and thermal properties from given force constants (18 atoms): 3 s on 4 vCPUs (AMD EPYC).", "phonopy, phonon density of states from given force constants (18 atoms): 2 s on 4 vCPUs (AMD EPYC).", "phonopy, phonon dispersion from given force constants (18 atoms): 2 s on 4 vCPUs (AMD EPYC).", "Together these used 5.5 vCPU-hours."]}}